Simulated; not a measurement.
{"formula": "Cs2P", "space_group": "P-1", "property": "band gap", "method": {"name": "HSE06, without phonons or spin–orbit coupling", "program": "dft", "known_error": "In our tests HSE06 closed several narrow gaps, of up to 0.3 eV, and an optical one of 0.75 eV. A zero can also be false where the real crystal has a lower symmetry."}, "caution": "Some of these results are doubtful; see the notes after them.", "structure": {"cell": {"a": 5.938, "b": 5.94, "c": 9.863, "alpha": 86.75, "beta": 108.07, "gamma": 103.28}, "sites": [["Cs", "2i", 0.107, 0.282, 0.2975], ["Cs", "2i", 0.3167, 0.293, 0.7014], ["P", "2i", 0.3516, 0.8517, 0.5]], "relaxed_in": "r²SCAN+rVV10", "starting_structure": "a calculated one from the Alexandria database"}, "values": {"band_gap_eV": 0.0, "sizes_of_the_largest_moments_within_atomic_spheres_μB": {"P": 0.1}}, "ground_state": {"method": "r²SCAN+rVV10", "program": "dft", "energy_above_hull_meV_per_atom": 81, "band_gap_eV": 0.0, "magnetic_order": "ferromagnetic", "kind_of_order_is_decided_in_this_method": false}, "notes_on_the_results": {"notes": ["Neither spin has a gap at the Fermi level in HSE06.", "HSE06's run for the gap ends with other moments than the ground state's: the net moment per formula unit goes from 0.59 to 0.09 μB.", "The remaining notes are on the crystal's structure and ground state.", "The crystal's relaxation moved far from the starting structure.", "Another structure of this formula, one built by analogy with a form of Cs₂Sb, in space group Pnma, lies 70 meV per atom below the crystal.", "The magnetic order is undecided, since a rougher run with opposed spins, which are slight within the atomic spheres, ended near or below parallel spins and wasn't followed up. DFT often gives a metal weak moments that the real one lacks, so this one's may not be real."]}, "run_times": {"this_property": ["HSE06 single point with band energies (6 atoms, 60 k-points, bands at 10 k-points, spin-polarised): 53 s on 32 vCPUs (Intel Xeon)."]}}